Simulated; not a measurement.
{"formula": "WMo3Se4S4", "space_group": "P3m1", "property": "orbital make-up of the electronic states", "method": {"name": "r²SCAN+rVV10, with Löwdin's projections of the states", "program": "our DFT code", "known_error": "In our tests on 61 crystals, our DFT code and VASP agreed within 0.05 eV on a centre and 1 point on a share nine times in ten, but another choice of orbitals often changes a share by 10 to 60% of itself, and typically moves a centre by 0.1 eV, or by 0.3 for an early metal's d and 0.7 for a metal's p."}, "notes": ["Our DFT code projects the states on free atoms' orbitals, made orthogonal by Löwdin's method, and our own script averages over energy, so counts and shares are approximate.", "A shell's centre is the mean energy of the middle 80% of its filled states, over all its element's atoms, and its marks are the means around their 10% and 90% points. Its count includes its share of the bonds, so a formally empty shell has one too.", "Energies are from the valence-band top, and states are counted down to −17 eV. A shell may have gaps between its marks, so its centre is a mean and needn't be a level. Weight in a distant band can pull a mark far out, and the centre too.", "The shares of the highest filled and the lowest empty state are means over any states that are degenerate with them. Those within 0.3 eV can differ, since a flatter band nearby can outweigh that state.", "The rest of the states lies in shells that aren't named, such as most elements' outer s, or in no orbital, as between the atoms. Most metals' empty p shells aren't projected on, so their neighbours' counts and shares take in part of that weight.", "These states are calculated without spin–orbit coupling, which would split Se 4p and W 5d."], "caution": "The crystal's structure or ground state is in some doubt; see the notes after the results.", "values": {"filled_shells": {"W 5d": {"electrons_per_atom": 4.9, "centre_eV": null, "lower_mark_eV": null, "upper_mark_eV": -1.3}, "Mo 4d": {"electrons_per_atom": 5.2, "centre_eV": -3.21, "lower_mark_eV": null, "upper_mark_eV": -0.9}, "Se 4p": {"electrons_per_atom": 4.2, "centre_eV": -3.44, "lower_mark_eV": -5.8, "upper_mark_eV": -1.2}, "S 3p": {"electrons_per_atom": 4.3, "centre_eV": -4.17, "lower_mark_eV": -6.5, "upper_mark_eV": -2.1}}, "shares_within_0.3_eV_of_the_valence_band_top_percent": {"Mo 4d": 51, "Se 4p": 18, "W 5d": 15, "S 3p": 12, "the rest": 5}, "shares_within_0.3_eV_of_the_conduction_band_bottom_percent": {"Mo 4d": 81, "S 3p": 13, "the rest": 6}, "shares_of_the_highest_filled_state_percent": {"Mo 4d": 33, "W 5d": 29, "S 3p": 22, "Se 4p": 10, "the rest": 7}, "shares_of_the_lowest_empty_state_percent": {"Mo 4d": 81, "S 3p": 11, "the rest": 7}}, "structure": {"cell": {"a": 3.235, "c": 25.587}, "sites": [["W", "1a", 0, 0, 0], ["Mo", "1a", 0, 0, 0.4911], ["Mo", "1b", "1/3", "2/3", 0.2416], ["Mo", "1b", "1/3", "2/3", 0.7497], ["Se", "1a", 0, 0, 0.6839], ["Se", "1a", 0, 0, 0.8154], ["Se", "1b", "1/3", "2/3", 0.4254], ["Se", "1b", "1/3", "2/3", 0.5569], ["S", "1a", 0, 0, 0.1815], ["S", "1a", 0, 0, 0.3017], ["S", "1b", "1/3", "2/3", 0.0602], ["S", "1b", "1/3", "2/3", 0.9397]], "relaxed_in": "r²SCAN+rVV10", "starting_structure": "a calculated one from the Alexandria database"}, "ground_state": {"method": "r²SCAN+rVV10", "program": "our DFT code", "energy_above_hull_meV_per_atom": 14, "magnetic_order": "none"}, "notes_on_the_results": {"notes": ["Part of W 5d lies far down, among the s bands, which pull its lower mark down to −9.5 eV, and can pull its centre too, which comes out at −3.95 eV, so neither is given as a value.", "Part of Mo 4d lies far down, among the s bands, which pull its lower mark down to −8.1 eV, so that isn't given as a value.", "The remaining notes are on the crystal's structure and ground state.", "At its size, the gap in r²SCAN+rVV10 is typically 20 to 40% too narrow, by our tests, and can be under half the real one."]}, "run_times": {"this_property": ["Our DFT code, r²SCAN+rVV10 single point with density of states (12 atoms, 300 k-points, 1,200-point k-mesh for the density of states): 36 s on 16 vCPUs (AMD EPYC)."]}}